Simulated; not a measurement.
{"conductor": "Rh (fcc)", "boundary": "Σ5 (001) twist boundary", "disorientation_deg": 36.9, "guest": "H", "series": ["The resistance that guests add to the Σ5 (001) twist boundary of Rh (fcc)", "The resistance that H adds to conductors' grain boundaries"], "method": "Landauer transmission at zero bias between two semi-infinite perfect crystals, from plane-wave PAW DFT in our DFT code, in r²SCAN, PBEsol and LAK (the meta-GGA of Lebeda, Aschebrock and Kümmel), all on one structure. The junction's potential comes from a slab of 141 atoms, with about 15 Å or more of each crystal, k-points that span 38 Å or more, a Gaussian smearing of 0.1 eV and no search for lower electronic states. Each crystal's potential comes from a bulk run of its own. The plane waves fade out smoothly around 510 eV in r²SCAN, 480 eV in PBEsol and 570 eV in LAK. The conductance per area, G, is averaged over the electrons' energies at 300 K, with the atoms at rest, and is summed over 604 inequivalent k-points in r²SCAN, which the program refined. With G₁ and G₂ the perfect crystals' ballistic conductances, the specific resistance is 1/G − (1/G₁ + 1/G₂)/2, a formula that takes the arriving electrons' directions to be randomised. 1 fΩ m² is 10⁻¹⁵ Ω m². Those sizes and methods are of the cell with 2.77 guests per nm². The clean boundary has the same cutoffs, in its own repeat.", "structure_found_by": "The clean boundary is flat, ordered and at 0 K. 1,241 trials on interatomic potentials, ranked by the learned potential PET-MAD, proposed its forms. r²SCAN relaxed the best in a periodic bicrystal, whose boundaries are about 15 Å apart, and this is the lowest that ended soundly, or the simplest that ties with it. It was then set between two perfect crystals at r²SCAN's lattice, which were held at the offset of that bicrystal's grains, and r²SCAN relaxed the 23 Å between them again, in a slab with about 7 Å or more of each. At 1.38 guests per nm², a learned potential proposed the guest's sites, r²SCAN relaxed 16 of them, and the lowest sound one was taken. Each denser cell starts from that site in a smaller repeat, with no new search, so it needn't be the lowest form at its coverage, and whether it would form wasn't calculated. Every cell was relaxed as a bicrystal with guests at one of its two boundaries, whose grains could part and slide, and then between perfect crystals as the clean one was. The guests are an ordered array, and not a random one. The dilute guest had no moment over 0.1 μB, so no cell has spin.", "tests": "On 15 ordered grain boundaries in 11 conductors, 25 Å of each crystal in the slab changed the resistance by at most 0.5%. Relaxing a region about 10 Å thicker around each of those boundaries changed its resistance by at most 2%. As a second code, SIESTA with TBtrans repeated 200 of our smaller ordered boundaries in PBEsol, on the same structures and by the same formula. Of those, 95 had a guest, and 183 were drawn at random. It gave no result on 2 more. Our DFT code's whole resistance differed from SIESTA's by a median 1.3%, and by at most 20%. In seven null tests, in which the guest was the host's own atom in a shaken supercell, the resistance came within 1.5% of the clean boundary's, and our margin for a real change is twice that. Without the refined run, what the guests add in the main method moved by a median 0.2% of the clean boundary's resistance, and by at most 3%, in 51 cells of 19 cases. A null test at copper's coherent twin was then 3.6% off, so without that run the margin is 7% at a boundary that reflects under a tenth.", "lab_check": "We found no usable measurement of what a known amount of an impurity adds to a boundary's resistance. On elemental metals' clean boundaries this method missed its lab check, as in earlier studies, since real polycrystals resisted up to several times as much.", "the_dilute_site": {"about": "In r²SCAN, PBEsol and RPBE, on r²SCAN's structures, scaled to each method's lattice, at a fixed length and at 0 K. A negative energy favours the boundary over the guest's lowest site in the bulk. In 20 tests, twice the area moved such an energy by about 0.04 eV on average (3 to 6% of the mean size), and by 0.2 eV at most. The lab check above isn't of these energies.", "sort": "an added atom", "distance_from_the_boundary's_plane_A": 0.12, "segregation_energy_eV": {"r²SCAN": -0.28, "PBEsol": -0.26, "RPBE": -0.23}}, "by_coverage": [{"guests_per_nm2": 1.38, "guests'_spacing_along_their_rows_and_between_those_A": [8.5, 8.5], "doubts": ["Some of these results are doubtful; see the notes after them."], "results": {"r²SCAN": {"specific_resistance_fOhm_m2": 0.408, "conductance_per_fOhm_m2": 1.207, "perfect_crystal's_ballistic_conductance_per_fOhm_m2": 2.38, "percent_of_channels_reflected": 49.3, "percent_that_must_reflect_for_want_of_a_channel_at_the_same_wavevector_of_this_cell": 3.0, "program's_estimate_of_the_k_sum's_error_in_the_conductance_percent": 0.9}, "PBEsol": {"specific_resistance_fOhm_m2": 0.43, "conductance_per_fOhm_m2": 1.172, "perfect_crystal's_ballistic_conductance_per_fOhm_m2": 2.37, "percent_of_channels_reflected": 50.4, "percent_that_must_reflect_for_want_of_a_channel_at_the_same_wavevector_of_this_cell": 3.0, "program's_estimate_of_the_k_sum's_error_in_the_conductance_percent": 0.9}, "LAK": {"specific_resistance_fOhm_m2": 0.385, "conductance_per_fOhm_m2": 1.247, "perfect_crystal's_ballistic_conductance_per_fOhm_m2": 2.4, "percent_of_channels_reflected": 48.0, "percent_that_must_reflect_for_want_of_a_channel_at_the_same_wavevector_of_this_cell": 3.0, "program's_estimate_of_the_k_sum's_error_in_the_conductance_percent": 0.9}}, "clean_boundary's_specific_resistance_fOhm_m2": {"r²SCAN": 0.398, "PBEsol": 0.421, "LAK": 0.375}, "added_resistance_fOhm_m2": {"r²SCAN": 0.01, "PBEsol": 0.009, "LAK": 0.01}, "added_as_percent_of_the_clean": {"r²SCAN": 3, "PBEsol": 2, "LAK": 3}, "agreement": "The change is within our margin of 3% in every method.", "in_r²SCAN": {"guest's_neighbours_within_1.25_times_its_shortest_bonds_A": {"Rh": [1.78, 1.87, 1.89, 2.03]}, "widening_over_the_clean_boundary_A": 0.02, "grains'_slide_from_the_start_A": 0.01, "largest_change_in_a_distance_under_3.5_A_from_the_start_A": 0.02, "guest's_Bader_charge_e": -0.12}, "notes_on_the_results": {"doubts": ["In r²SCAN and PBEsol and LAK this cell or the clean one lacks the second, refined self-consistent run, so their difference is less sure."]}}, {"guests_per_nm2": 2.77, "guests'_spacing_along_their_rows_and_between_those_A": [6.0, 6.0], "doubts": ["Some of these results are doubtful; see the notes after them."], "results": {"r²SCAN": {"specific_resistance_fOhm_m2": 0.418, "conductance_per_fOhm_m2": 1.194, "perfect_crystal's_ballistic_conductance_per_fOhm_m2": 2.38, "percent_of_channels_reflected": 49.8, "percent_that_must_reflect_for_want_of_a_channel_at_the_same_wavevector_of_this_cell": 5.0, "program's_estimate_of_the_k_sum's_error_in_the_conductance_percent": 0.8}, "PBEsol": {"specific_resistance_fOhm_m2": 0.44, "conductance_per_fOhm_m2": 1.158, "perfect_crystal's_ballistic_conductance_per_fOhm_m2": 2.36, "percent_of_channels_reflected": 51.0, "percent_that_must_reflect_for_want_of_a_channel_at_the_same_wavevector_of_this_cell": 5.0, "program's_estimate_of_the_k_sum's_error_in_the_conductance_percent": 0.8}, "LAK": {"specific_resistance_fOhm_m2": 0.396, "conductance_per_fOhm_m2": 1.231, "perfect_crystal's_ballistic_conductance_per_fOhm_m2": 2.4, "percent_of_channels_reflected": 48.7, "percent_that_must_reflect_for_want_of_a_channel_at_the_same_wavevector_of_this_cell": 4.0, "program's_estimate_of_the_k_sum's_error_in_the_conductance_percent": 0.9}}, "clean_boundary's_specific_resistance_fOhm_m2": {"r²SCAN": 0.398, "PBEsol": 0.421, "LAK": 0.375}, "added_resistance_fOhm_m2": {"r²SCAN": 0.019, "PBEsol": 0.019, "LAK": 0.02}, "added_as_percent_of_the_clean": {"r²SCAN": 5, "PBEsol": 4, "LAK": 5}, "agreement": "All 3 methods with a value have it raise the resistance, by 4% to 5%.", "in_r²SCAN": {"guest's_neighbours_within_1.25_times_its_shortest_bonds_A": {"Rh": [1.78, 1.87, 1.89, 2.02]}, "widening_over_the_clean_boundary_A": 0.04, "grains'_slide_from_the_start_A": 0.03, "largest_change_in_a_distance_under_3.5_A_from_the_start_A": 0.05, "guest's_Bader_charge_e": -0.12}, "notes_on_the_results": {"doubts": ["In r²SCAN and PBEsol and LAK this cell or the clean one lacks the second, refined self-consistent run, so their difference is less sure."]}}], "the_boundary": {"about": "In r²SCAN, for the clean boundary in the periodic bicrystal. A bond joins atoms within 3.24 Å. An atom is disturbed if its neighbours lie, as a root mean square, over a tenth of the shortest bond from their places in either grain.", "lattice_constants_A": [3.801, 3.801, 3.801], "energy_J_m2": 1.203, "excess_volume_A3_per_A2": 0.25, "repeat's_area_A2": 36.1, "the_boundary's_plane_is": "no mirror or glide plane", "disturbed_atoms_per_nm2": 27.7, "net_bonds_missing_per_nm2": 22.2, "shortest_distances_A": {"bicrystal": {"Rh–Rh": 2.46}, "bulk": {"Rh–Rh": 2.69}}}, "structure_at_2.77_guests_per_nm2": {"guest's_place_among_the_atoms_between_counted_from_0": 30, "repeat_in_the_plane_A": [[6.0093, 0.0, 0.0], [0.0, 6.0093, 0.0]], "lower_crystal": {"fills_the_heights_below_A": 2.978, "vectors_A": [[-1.2019, 2.4037, 0.0], [-2.4037, -1.2019, 0.0], [1.8028, -0.6009, 1.9003]], "atoms_A": [["Rh", 4.808, 2.408, 7.729]]}, "atoms_between_A": [["Rh", 1.204, 3.61, 3.928], ["Rh", 4.809, 2.408, 3.926], ["Rh", 2.403, 1.206, 3.928], ["Rh", 0.001, 0.003, 3.928], ["Rh", 3.607, 4.813, 3.928], ["Rh", 3.005, 3.009, 5.822], ["Rh", 0.603, 1.807, 5.822], ["Rh", 4.208, 0.605, 5.823], ["Rh", 1.805, 5.413, 5.827], ["Rh", 5.41, 4.212, 5.822], ["Rh", 4.809, 2.409, 7.724], ["Rh", 0.002, 0.011, 7.727], ["Rh", 3.606, 4.805, 7.727], ["Rh", 2.413, 1.206, 7.728], ["Rh", 1.198, 3.61, 7.726], ["Rh", 4.208, 0.598, 9.63], ["Rh", 5.412, 4.214, 9.627], ["Rh", 1.802, 5.413, 9.627], ["Rh", 0.61, 1.806, 9.631], ["Rh", 3.0, 3.01, 9.632], ["Rh", 4.812, 2.41, 11.51], ["Rh", 0.011, -0.004, 11.532], ["Rh", 3.593, 4.818, 11.541], ["Rh", 2.401, 1.195, 11.541], ["Rh", 1.216, 3.623, 11.541], ["Rh", 5.385, 4.229, 13.354], ["Rh", 0.607, 1.802, 13.363], ["Rh", 4.225, 0.622, 13.364], ["Rh", 3.024, 2.99, 13.37], ["Rh", 1.83, 5.418, 13.629], ["H", 0.177, 3.129, 14.636], ["Rh", 4.801, 2.371, 15.455], ["Rh", 3.638, 5.973, 15.686], ["Rh", 1.285, 1.175, 15.689], ["Rh", 0.064, 4.847, 15.692], ["Rh", 2.433, 3.619, 15.697], ["Rh", 3.066, 1.802, 17.517], ["Rh", 0.637, 2.992, 17.521], ["Rh", 5.449, 0.602, 17.521], ["Rh", 4.255, 4.192, 17.521], ["Rh", 1.847, 5.407, 17.551], ["Rh", 2.45, 3.592, 19.426], ["Rh", 3.658, -0.001, 19.429], ["Rh", 0.037, 4.8, 19.429], ["Rh", 1.243, 1.204, 19.43], ["Rh", 4.854, 2.399, 19.432], ["Rh", 4.243, 4.201, 21.33], ["Rh", 3.049, 1.791, 21.332], ["Rh", 0.645, 3.007, 21.331], ["Rh", 1.848, 5.403, 21.334], ["Rh", 5.458, 0.596, 21.333], ["Rh", 4.85, 2.398, 23.231], ["Rh", 3.65, -0.006, 23.235], ["Rh", 2.447, 3.599, 23.236], ["Rh", 1.245, 1.197, 23.236], ["Rh", 0.043, 4.802, 23.236], ["Rh", 0.643, 2.997, 25.13], ["Rh", 5.449, 0.595, 25.13], ["Rh", 4.25, 4.201, 25.13], ["Rh", 3.047, 1.798, 25.13], ["Rh", 1.845, 5.403, 25.132]], "upper_crystal": {"fills_the_heights_above_A": 26.08, "vectors_A": [[-2.4037, 1.2019, 0.0], [-1.2019, -2.4037, 0.0], [1.8028, 0.6009, 1.9003]], "atoms_A": [["Rh", -1.16, 2.398, 23.229]]}}, "run_times": ["r²SCAN relaxation between two leads, in our DFT code (100 atoms): 15 s on one H200.", "r²SCAN relaxation of a bicrystal and its third vector, in our DFT code, 3 runs (76 to 151 atoms): 68 to 456 s each on 32 vCPUs (AMD EPYC, AMD EPYC 9755, Intel Xeon).", "r²SCAN relaxation between two leads, in our DFT code (201 atoms): 39 s on one H100.", "r²SCAN transmission in our DFT code, 3 runs (140 to 281 atoms): 135 to 381 s each on one H100.", "PBEsol transmission in our DFT code, 3 runs (140 to 281 atoms): 127 to 366 s each on one H100.", "LAK transmission in our DFT code, 2 runs (141 to 281 atoms): 144 to 366 s each on one H100.", "LAK transmission in our DFT code (140 atoms): 3,527 s on 32 vCPUs (Intel Xeon).", "r²SCAN relaxation of a bicrystal and its third vector, in our DFT code (75 atoms): 54 s on 16 vCPUs (AMD EPYC).", "r²SCAN relaxation between two leads, in our DFT code (101 atoms): 194 s on 32 vCPUs (AMD EPYC)."]}